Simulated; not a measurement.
{"material": "amorphous Mg₀.₇P₀.₃O₁.₄₅ on GaN", "family": "amorphous insulators on GaN and silicon carbide", "design": {"channel": "GaN", "host": "Mg", "guest": "P", "share": 0.3, "nitrogen": 0}, "what": "band alignment of amorphous Mg₀.₇P₀.₃O₁.₄₅ on GaN(0001)", "method": "The line-up is the mean of 10 stacks in r²SCAN, and the insulator's edges are the median of 6 vibrating cells in dielectric-dependent PBE0. All were quenched with the learned potential PET-MAD. The channel's edges are HSE06's, with spin–orbit coupling. The code is our DFT code, but for the channel's lattice and spin–orbit shift and the permittivity, which are VASP's. The interfaces are abrupt, with no interlayer. A stack has a gap if r²SCAN gives it over 0.3 eV at its one k-point. The others are averaged in, and the barriers are unsound if they are the majority. The optical permittivity is from r²SCAN in VASP.", "check_against_measurements": {"summary": "Barriers for holes were compared with 18 photoemission values from three groups, mostly of simple oxides on GaN. A change of insulator within one group's values was 0.63 eV off, against 1.03 eV for predicting no change, but among the metal oxides alone it was hardly better than predicting no change. Barriers for electrons failed the same check (1.6 eV off, no better than no change), and oxynitrides, the interface's own dipole and the other properties are unchecked.", "properties": {"barrier for holes": {"bar": "missed, with an error in a change of 0.63 eV, where 0.5 was allowed and predicting no change gives 1.03", "least_change_taken_as_resolved": "0.65 eV"}}, "failed": {"barrier for electrons": "an error in a change of 1.63 eV, against a bar of 0.50 and 1.60 for predicting no change"}}, "known_limit": "Against 12 measured cases on GaN and SiC, ten of this method's conduction edges were within about 0.8 eV, as often high as low. MgO's was about 3 eV too low, and that of an oxide of Al and Ti 1.5 eV too high. So a change in the barrier for electrons between insulators was no better than predicting none.", "caveats": ["By our own rule, a cell is partly crystallised if its cations' strongest Bragg peak is over half a perfect crystal's. Glassy ones have 0.15 to 0.4 of it, and some lie between.", "The hybrid's gaps of these glasses can miss those of real films by about 2 eV either way. Silica's is 9.9 eV against a measured 8.9 (Afanas'ev and Stesmans, 2000), and MgO's barriers on GaN are 2.3 eV for holes and 0.1 for electrons, against a measured 1.2 and 2.8 (Supardan and colleagues, 2019)."], "why_null": "On GaN, this method put the conduction edge about 3 eV too low for MgO, and 1.5 eV too high for an oxide of Al and Ti, so it gives no barrier for electrons for insulators like those.", "against_photoemission": "This very pair wasn't compared. In the check's MgO on GaN, the insulator's conduction edge over the channel's valence edge is 2.91 eV below one group's measured value, and the barrier for holes is 1.12 eV above one group's measured value. This design may miss by another amount.", "percent_of_stacks_with_a_gap": 100.0, "channel_gap_ev": 3.154, "values": {"electron_barrier_ev": null, "hole_barrier_ev": 1.332, "insulator_gap_ev": 7.62, "density_g_cm3": 2.707, "optical_permittivity": 2.442}, "standard_errors_of_sampling": {"electron_barrier_ev": null, "hole_barrier_ev": 0.096, "insulator_gap_ev": 0.081, "density_g_cm3": 0.05, "optical_permittivity": 0.027}, "partly_crystallised_but_counted_with_the_rest": {"stacks": "0 of 10", "cells_of_the_glass": "0 of 6"}, "definitions": "The barrier for holes is the channel's valence edge less the insulator's, and that for electrons is the insulator's conduction edge less the channel's. By our own rule, the glass's valence edge passes over one filled level for every 20 anions, which in oxides usually puts it 0.2 to 0.7 eV under the highest, and with nitrogen can put it further. Its conduction edge passes over up to as many empty levels that are spread over fewer than ten atoms.", "run_times": ["r²SCAN and HSE06 on the channel's crystal in our DFT code (4 atoms): 11 s on 16 vCPUs (Intel Xeon).", "melt, quench and vibrations of the glass with PET-MAD, 6 runs (115 atoms): 2,301 to 2,423 s each on 4 vCPUs (AMD EPYC).", "r²SCAN relaxation of the glass in our DFT code, 6 runs (115 atoms): 158 to 1,501 s each on 16 vCPUs (Intel Xeon).", "levels of the glass in our DFT code, once with HSE06 and twice with dielectric-dependent PBE0, 6 runs (115 atoms): 297 to 558 s each on 16 vCPUs (Intel Xeon).", "melt and quench of the insulator on the channel with PET-MAD, 10 runs (307 atoms): 1,488 to 4,299 s each on 16 vCPUs (AMD EPYC).", "r²SCAN relaxation of the stack in our DFT code, 10 runs (397 atoms): 454 to 1,631 s each on 16 vCPUs (Intel Xeon)."]}